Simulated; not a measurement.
{"formula": "Y3Ir4Sn4", "space_group": "Immm", "property": "electric field gradients and quadrupole couplings", "method": {"name": "r²SCAN", "program": "dft", "known_error": "These runs use's own PAW data, which differ from the ground state's."}, "notes": ["The gradients are for atoms at rest. Vzz is the tensor's principal value of largest size. A coupling is the size of eQVzz/h, for the isotope's tabulated quadrupole moment Q (Stone, IAEA, INDC(NDS)-0833, 2021). A site's number counts its element's sites in the structure's order.", "Spin–orbit coupling is left out, which can move the gradients at and beside Ir and Sn. In our tests it moved some heavy elements' by next to nothing, and Bi's in Bi₂Se₃ by over half."], "caution": "Some of these results are doubtful; see the notes after them.", "structure": {"cell": {"a": 3.861, "b": 4.58, "c": 26.906}, "sites": [["Y", "2a", 0, 0, 0], ["Y", "4j", 0.5, 0, 0.3546], ["Ir", "4i", 0, 0, 0.2565], ["Ir", "4j", 0.5, 0, 0.0958], ["Sn", "4i", 0, 0, 0.4478], ["Sn", "4j", 0.5, 0, 0.1921]], "relaxed_in": "r²SCAN", "starting_structure": "a guess, made by putting other elements into a known structure and scaling its cell"}, "values": {"sites": {"Y1": {"Vzz_1e21_V_per_m2": 5.26, "asymmetry": 0.74}, "Y2": {"Vzz_1e21_V_per_m2": -1.84, "asymmetry": 0.39}, "Ir1": {"Vzz_1e21_V_per_m2": 6.92, "asymmetry": 0.69, "Vzz_axis": "along c", "isotope": "191Ir", "quadrupole_coupling_size_MHz": 137, "highest_NQR_line_MHz": 73.5}, "Ir2": {"Vzz_1e21_V_per_m2": 37.8, "asymmetry": 0.36, "Vzz_axis": "along a", "isotope": "191Ir", "quadrupole_coupling_size_MHz": 746, "highest_NQR_line_MHz": 381}, "Sn1": {"Vzz_1e21_V_per_m2": -25.8, "asymmetry": 0.63}, "Sn2": {"Vzz_1e21_V_per_m2": -12.3, "asymmetry": 0.74}}}, "ground_state": {"method": "r²SCAN", "program": "dft", "energy_above_hull_meV_per_atom": 196, "magnetic_order": "none"}, "notes_on_the_results": {"notes": ["By Löwdin's projections in the DFT code, Ir1's d orbitals hold 8.20 electrons, and dxy + dx²−y² − (dxz + dyz)/2 − dz² is −0.06, with z along the axis of Vzz; Ir2's d orbitals hold 8.25 electrons, and dxy + dx²−y² − (dxz + dyz)/2 − dz² is −0.10, with z along the axis of Vzz. These counts move charge from anions to cations, so they compare only between sites with like neighbours, and to about 0.03 electron. A positive imbalance makes Vzz more positive, but uneven p orbitals, which aren't counted, often outweigh it.", "The gradient at Ir1 and Ir2 is less sure than the known error says.", "At Y1, Y2, Sn1 and Sn2, a coarser mesh of k-points may change the gradient by up to a quarter, or by 0.04 × 10²¹ V/m² where it is small."]}, "run_times": {"this_property": ["r²SCAN single point with electric field gradients (11 atoms, 784 k-points): 2.4 min on 4 vCPUs (Intel Xeon).", "r²SCAN single point with electric field gradients on a coarser k-mesh as a check (11 atoms, 392 k-points): 33 s on 4 vCPUs (Intel Xeon).", "r²SCAN single point (11 atoms, 392 k-points): 46 s on 4 vCPUs (AMD EPYC).", "Together these used 15 vCPU-minutes."]}}